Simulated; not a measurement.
{"formula": "RbTlGa2Cl8", "space_group": "R-3", "property": "refractive index and optical absorption", "method": {"name": "r²SCAN+rVV10 by independent particles, moved to HSE06's gap, without excitons, local fields, phonons or spin–orbit coupling", "program": "dft", "known_error": "In our tests on 54 crystals with direct gaps over 1.2 eV, it missed the refractive index measured below the gap by 3% on average, while Abbe numbers were about a quarter too high, and absorption near the edge was often only half the measured."}, "notes": ["The onsets rest on HSE06's gap, which is too narrow in such halides, and leave out excitons, which lower a real edge and so take back part of that error. In our tests on five, that gap lay from 1.5 eV under the measured edge of absorption to 0.3 above it.", "In our tests on five halides of Tl or Pb, HSE06's gap with the coupling was 0.4 to 1.0 eV narrower than the measured one.", "The remaining notes are on the crystal's structure and ground state.", "Without spin–orbit coupling, the gap in r²SCAN+rVV10 of a halide of Tl or Pb is typically about 10% too narrow."], "caution": "Some of these results are doubtful; see the notes after them.", "values": {"refractive_index_at_long_wavelengths": 1.73, "electronic_permittivity": 2.98, "refractive_index_at_589_nm": 1.75, "refractive_index_at_589_nm_by_polarisation": {"across c": 1.75, "along c": 1.77}, "birefringence_at_long_wavelengths": 0.017, "birefringence_at_589_nm": 0.018, "abbe_number": 39, "onset_of_direct_absorption_at_1_per_μm_eV": 6.16, "onset_above_band_gap_eV": 0.28, "onset_of_direct_absorption_at_10_per_μm_eV": 6.39, "direct_absorption_at_589_nm_per_μm": 0, "efficiency_of_an_ideal_solar_cell_0.5_μm_thick_by_direct_absorption_percent": 0.0}, "structure": {"cell": {"a": 6.78, "c": 26.29}, "sites": [["Rb", "3a", 0, 0, 0], ["Tl", "3b", 0, 0, 0.5], ["Ga", "6c", 0, 0, 0.2374], ["Cl", "6c", 0, 0, 0.1548], ["Cl", "18f", -0.0043, 0.4242, 0.9332]], "relaxed_in": "r²SCAN+rVV10", "starting_structure": "a calculated one from the Alexandria database"}, "ground_state": {"method": "r²SCAN+rVV10", "program": "dft", "energy_above_hull_meV_per_atom": 5, "magnetic_order": "none"}, "notes_on_the_results": {"notes": ["Every transition is moved up by 0.84 eV, which makes the least direct gap 6.16 eV, as in HSE06. The band gap in HSE06 is 5.87 eV, and without phonons nothing is absorbed between the two.", "The transition across r²SCAN+rVV10's least direct gap, at Γ, is allowed: its Kane energy 2|p|²/m is 1.54 eV, as a mean over polarisations (2.3 across c and 0.00 along c). That is summed over the 2 transitions within about 0.03 eV of the lowest.", "Up to 13 eV, the mean ε₂, smoothed by 0.1 eV, has peaks of 4.0 at 7.0 eV, 4.4 at 7.7 eV, 5.2 at 9.2 eV and 3.3 at 11.8 eV.", "Spin–orbit coupling, which is left out, narrows the least direct gap by 0.32 eV, and may move the onsets by as much."]}, "run_times": {"this_property": ["HSE06 single point with band energies (12 atoms, 25 k-points, bands at 4 k-points): 11 s on 16 vCPUs (AMD EPYC).", "r²SCAN+rVV10 single point with independent-particle optics (12 atoms, 4×4×4 k-mesh, 114 bands, k·p interpolation between the k-points): 1.8 min on 4 vCPUs (Intel Xeon).", "r²SCAN+rVV10 single point with independent-particle optics (12 atoms, 4×4×4 k-mesh, 1 k-point for the optics, 35 empty bands): 58 s on 4 vCPUs (Intel Xeon).", "Together these used 14 vCPU-minutes."]}}